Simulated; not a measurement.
{"formula": "C7H13N5", "space_group": "P-1", "property": "electric field gradients and quadrupole couplings", "method": {"name": "r²SCAN+rVV10", "program": "dft", "known_error": "In our tests on 74 crystals, 83 quadrupole couplings of various elements lay typically 10% from the measured ones, and within 25% four times in five, though small ones can be far off."}, "notes": ["The gradients are for atoms at rest. Vzz is the tensor's principal value of largest size. A coupling is the size of eQVzz/h, for the isotope's tabulated quadrupole moment Q (Stone, IAEA, INDC(NDS)-0833, 2021). A site's number counts its element's sites in the structure's order.", "Our tests had no ²H, and no ¹⁴N in a molecule. Where water or a CH₃, NH₃ or NH₄ group turns, a measured coupling is an average, and can be far smaller.", "The remaining notes are on the crystal's structure and ground state.", "In a crystal of molecules, the gap in r²SCAN+rVV10 was typically 35 to 45% narrower than by G₀W₀ in our tests."], "caution": "Some of these results are doubtful; see the notes after them.", "values": {"sites": {"C1": {"Vzz_1e21_V_per_m2": 0.74, "asymmetry": 0.87}, "C2": {"Vzz_1e21_V_per_m2": 3.8, "asymmetry": 0.29}, "C3": {"Vzz_1e21_V_per_m2": -1.08, "asymmetry": 0.99}, "C4": {"Vzz_1e21_V_per_m2": 3.77, "asymmetry": 0.45}, "C5": {"Vzz_1e21_V_per_m2": -0.7, "asymmetry": 0.07}, "C6": {"Vzz_1e21_V_per_m2": 3.81, "asymmetry": 0.13}, "C7": {"Vzz_1e21_V_per_m2": 0.87, "asymmetry": 0.9}, "H1": {"Vzz_1e21_V_per_m2": 2.63, "asymmetry": 0.07, "isotope": "2H", "quadrupole_coupling_size_MHz": 0.182, "highest_NQR_line_MHz": 0.14}, "H2": {"Vzz_1e21_V_per_m2": 2.72, "asymmetry": 0.03, "isotope": "2H", "quadrupole_coupling_size_MHz": 0.188, "highest_NQR_line_MHz": 0.142}, "H3": {"Vzz_1e21_V_per_m2": 1.72, "asymmetry": 0.02, "isotope": "2H", "quadrupole_coupling_size_MHz": 0.119, "highest_NQR_line_MHz": 0.09}, "H4": {"Vzz_1e21_V_per_m2": 2.77, "asymmetry": 0.01, "isotope": "2H", "quadrupole_coupling_size_MHz": 0.191, "highest_NQR_line_MHz": 0.144}, "H5": {"Vzz_1e21_V_per_m2": 2.73, "asymmetry": 0.02, "isotope": "2H", "quadrupole_coupling_size_MHz": 0.189, "highest_NQR_line_MHz": 0.143}, "H6": {"Vzz_1e21_V_per_m2": 2.55, "asymmetry": 0.07, "isotope": "2H", "quadrupole_coupling_size_MHz": 0.176, "highest_NQR_line_MHz": 0.135}, "H7": {"Vzz_1e21_V_per_m2": 2.74, "asymmetry": 0.02, "isotope": "2H", "quadrupole_coupling_size_MHz": 0.189, "highest_NQR_line_MHz": 0.143}, "H8": {"Vzz_1e21_V_per_m2": 2.55, "asymmetry": 0.07, "isotope": "2H", "quadrupole_coupling_size_MHz": 0.177, "highest_NQR_line_MHz": 0.136}, "H9": {"Vzz_1e21_V_per_m2": 2.47, "asymmetry": 0.08, "isotope": "2H", "quadrupole_coupling_size_MHz": 0.171, "highest_NQR_line_MHz": 0.132}, "H10": {"Vzz_1e21_V_per_m2": 2.64, "asymmetry": 0.01, "isotope": "2H", "quadrupole_coupling_size_MHz": 0.183, "highest_NQR_line_MHz": 0.137}, "H11": {"Vzz_1e21_V_per_m2": 2.57, "asymmetry": 0.06, "isotope": "2H", "quadrupole_coupling_size_MHz": 0.177, "highest_NQR_line_MHz": 0.136}, "H12": {"Vzz_1e21_V_per_m2": 2.64, "asymmetry": 0.08, "isotope": "2H", "quadrupole_coupling_size_MHz": 0.182, "highest_NQR_line_MHz": 0.14}, "H13": {"Vzz_1e21_V_per_m2": 2.8, "asymmetry": 0.02, "isotope": "2H", "quadrupole_coupling_size_MHz": 0.193, "highest_NQR_line_MHz": 0.146}, "N1": {"Vzz_1e21_V_per_m2": -3.27, "asymmetry": 0.25, "Vzz_axis": "towards a neighbouring H", "isotope": "14N", "quadrupole_coupling_size_MHz": 1.62, "highest_NQR_line_MHz": 1.31}, "N2": {"Vzz_1e21_V_per_m2": -7.08, "asymmetry": 0.56, "Vzz_axis": "at 40° to its shortest bond (to C)", "isotope": "14N", "quadrupole_coupling_size_MHz": 3.5, "highest_NQR_line_MHz": 3.12}, "N3": {"Vzz_1e21_V_per_m2": -8.3, "asymmetry": 0.34, "Vzz_axis": "at 41° to its shortest bond (to C)", "isotope": "14N", "quadrupole_coupling_size_MHz": 4.1, "highest_NQR_line_MHz": 3.43}, "N4": {"Vzz_1e21_V_per_m2": -8.95, "asymmetry": 0.49, "Vzz_axis": "at 52° to its shortest bond (to N)", "isotope": "14N", "quadrupole_coupling_size_MHz": 4.43, "highest_NQR_line_MHz": 3.86}, "N5": {"Vzz_1e21_V_per_m2": -8.81, "asymmetry": 0.49, "Vzz_axis": "at 53° to its shortest bond (to N)", "isotope": "14N", "quadrupole_coupling_size_MHz": 4.35, "highest_NQR_line_MHz": 3.8}}}, "structure": {"cell": {"a": 6.048, "b": 8.052, "c": 8.581, "alpha": 89.57, "beta": 110.58, "gamma": 91.33}, "sites": [["C", "2i", 0.0679, 0.4381, 0.3087], ["C", "2i", 0.0721, 0.2651, 0.2419], ["C", "2i", 0.1037, 0.9091, 0.2807], ["C", "2i", 0.129, 0.014, 0.8015], ["C", "2i", 0.1638, 0.4773, 0.785], ["C", "2i", 0.3623, 0.7609, 0.8446], ["C", "2i", 0.3729, 0.5858, 0.7838], ["H", "2i", 0.053, 0.2661, 0.11], ["H", "2i", 0.0942, 0.4276, 0.4413], ["H", "2i", 0.1229, 0.8428, 0.6205], ["H", "2i", 0.1719, 0.3572, 0.7296], ["H", "2i", 0.173, 0.454, 0.9133], ["H", "2i", 0.1721, 0.0105, 0.9361], ["H", "2i", 0.2189, 0.5101, 0.3011], ["H", "2i", 0.2347, 0.2037, 0.3147], ["H", "2i", 0.2681, 0.08, 0.7704], ["H", "2i", 0.3785, 0.5918, 0.6579], ["H", "2i", 0.375, 0.7639, 0.975], ["H", "2i", 0.4995, 0.8425, 0.8286], ["H", "2i", 0.4611, 0.4685, 0.1377], ["N", "2i", 0.1308, 0.8374, 0.7464], ["N", "2i", 0.1901, 0.8611, 0.4397], ["N", "2i", 0.2565, 0.881, 0.2038], ["N", "2i", 0.4043, 0.8023, 0.4611], ["N", "2i", 0.4433, 0.8133, 0.3207]], "relaxed_in": "r²SCAN+rVV10", "starting_structure": "a measured one from the Crystallography Open Database"}, "ground_state": {"method": "r²SCAN+rVV10", "program": "dft", "energy_above_hull_meV_per_atom": 194, "magnetic_order": "none"}, "notes_on_the_results": {"notes": ["By Löwdin's projections, N3's p orbital along the axis of Vzz holds 1.55 electrons, and the two across it 1.13 each on average; N4's p orbital along the axis of Vzz holds 1.48 electrons, and the two across it 1.07 each on average; N5's p orbital along the axis of Vzz holds 1.49 electrons, and the two across it 1.07 each on average. These counts move charge from anions to cations, so they compare only between sites with like neighbours, and to about 0.03 electron. In our tests such counts followed large changes of a gradient, but not always those of about 10%.", "Where the asymmetry is near 1, Vzz's sign and axis say little.", "The remaining notes are on the crystal's structure and ground state.", "Its volume ends 7% smaller than in the measured structure from which it began. The calculation leaves out thermal and zero-point expansion."]}, "run_times": {"this_property": ["r²SCAN+rVV10 single point with electric field gradients (50 atoms, 120 k-points): 19 s on 16 vCPUs (AMD EPYC).", "r²SCAN+rVV10 single point (50 atoms, 120 k-points): 33 s on 16 vCPUs (AMD EPYC).", "Together these used 14 vCPU-minutes."]}}